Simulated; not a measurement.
{"formula": "NpAl2", "space_group": "Fd-3m", "property": "surface energy and work function", "of": {"face": "(1 0 0)", "termination": "half a plane of Al, with Np at 1.02 Å beneath it as cut"}, "method": {"name": "r²SCAN on a slab", "program": "dft", "known_error": "In our r²SCAN tests on four faces of Fe and Ni, work functions were 0.25 to 1.0 eV too low, and Fe's mean surface energy matched measurement; other magnets' are untested."}, "notes": ["The slab was started in the crystal's magnetic order, and no other was tried at the face.", "Its f electrons can settle in other orbitals than the crystal's, which isn't checked directly. In our tests that moved a metal's surface energy by about 0.1 J/m², and made an oxide's far too high.", "The surface stress is rough: in our test on one face of a metal, it went from 0.8 to 1.9 N/m with the mesh and the thickness.", "The moments are sizes, for each element's outermost atoms, however deep those lie. Each is within a sphere whose radius is about 0.4 of its atom's shortest bond, so a change in that bond at the face changes the value by that alone.", "The cut leaves half of one plane on each side, and a face that ends in a whole plane can have very different values.", "The cut breaks 32.5 Np–Al (3.23 to 3.29 Å), 13.0 Al–Al (2.78 Å) and 6.5 Np–Np (3.44 Å) bonds per nm², for the two new faces together.", "The slab is bare and stoichiometric. A learned potential (PET-OMat) chose its cut and starting positions, from which r²SCAN relaxed it. A reconstruction may have been missed, and no other thickness was tried.", "The values leave out spin–orbit coupling.", "The remaining notes are on the crystal's structure and ground state.", "A partly filled 5f shell has several states in r²SCAN, and a calculation can end in one that is up to 0.1 eV per atom above the lowest, with another gap and another ranking of the magnetic orders. In our tests, r²SCAN's volumes for metals with moments on uranium, plutonium or americium ran from 6% too small to 15% too large.", "The ground state's moments on neptunium are the spins alone, without the orbital moments that spin–orbit coupling brings. The real moments on neptunium, and their order, may be quite different, and in many such metals they vanish.", "DFT can miss strong correlation in the 5f bands of neptunium, so the real states at the Fermi level may be quite different.", "r²SCAN can give a metal moments that are too large, or that the real one lacks, and can choose the wrong order."], "caution": "Some of these results are doubtful; see the notes after them.", "values": {"surface_energy_J_per_m2": 1.56, "work_function_eV": 3.52, "tensile_surface_stress_averaged_over_directions_N_per_m": 1.5, "outer_atoms_move_out_from_slab_middle_A": {"Al": -0.12}, "moment_within_spheres_of_topmost_atoms_μB": {"Np": 4.07}, "their_moment_within_spheres_in_the_crystal_μB": {"Np": 3.84}}, "structure": {"origin_choice": 2, "cell": {"a": 7.857}, "sites": [["Np", "8a", 0.125, 0.125, 0.125], ["Al", "16d", 0.5, 0.5, 0.5]], "relaxed_in": "r²SCAN", "starting_structure": "a calculated one from the Materials Project", "slab": {"atoms": 48, "thickness_A": 15.7, "surface_cell": {"a": 5.55, "b": 11.1, "gamma": 90.0}}}, "ground_state": {"method": "r²SCAN", "program": "dft", "energy_above_hull_meV_per_atom": 0, "magnetic_order": "antiferromagnetic"}, "notes_on_the_results": {"notes": ["The final run, on a finer mesh than the relaxation's, leaves forces of up to 0.14 eV/Å, so the moves are rough.", "Another cut of this face gives 1.68 J/m², as the mean of its two sides.", "The remaining notes are on the crystal's structure and ground state.", "In its magnetic order, a distortion shifts atoms by up to 0.04 Å, which is averaged out in the structure that is given."]}, "run_times": {"this_property": ["The learned potential PET-OMat, first guess at the structure, which DFT may not use (12 atoms): 10 s on 4 vCPUs (Intel Xeon).", "The learned potential PET-OMat, screening and relaxations of candidate slabs, 3 runs (at most 96 atoms): from 43 s (1 face) to 2.3 min (7 faces) on 16 vCPUs (AMD EPYC), summing to 3.9 min.", "r²SCAN relaxation in a fixed cell, 4 runs (spin-polarised, cell with vacuum): from 16 min (24 atoms, 49 k-points, 6 steps) to 30 min (36 atoms, 28 k-points, 4 steps) on 16 vCPUs (Intel Xeon), summing to 89 min.", "r²SCAN relaxation in a fixed cell (48 atoms, 28 k-points, spin-polarised, cell with vacuum, 4 steps): 1.8 h on 32 vCPUs (Intel Xeon).", "r²SCAN single point, 8 runs (spin-polarised): from 57 s (12 atoms, 840 k-points) to 40 min (24 atoms, 70 k-points, cell with vacuum) on 16 vCPUs, summing to 1.9 h.", "r²SCAN single point (48 atoms, 50 k-points, spin-polarised, cell with vacuum): 1.7 h on 32 vCPUs (Intel Xeon).", "r²SCAN relaxation in a fixed cell, with its SCF unconverged (48 atoms, 28 k-points, spin-polarised, cell with vacuum): 49 min on 16 vCPUs (Intel Xeon).", "r²SCAN single point, with its SCF unconverged (48 atoms, 50 k-points, spin-polarised, cell with vacuum): 29 min on 16 vCPUs (AMD EPYC).", "Together these used 186 vCPU-hours.", "These runs were for 5 cuts of its faces together."]}}